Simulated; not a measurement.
{"material": "amorphous Si₀.₇Tm₀.₃O₁.₈₅ on GaN", "family": "amorphous insulators on GaN and silicon carbide", "design": {"channel": "GaN", "host": "Si", "guest": "Tm", "share": 0.3, "nitrogen": 0}, "what": "one cell of amorphous Si₀.₇Tm₀.₃O₁.₈₅", "formula": "Tm12O74Si28", "method": "Quenched from the melt with the learned potential PET-MAD, which also gave the vibrations, and relaxed with its cell in r²SCAN (our DFT code). The gap with vibrations is from one snapshot, so its difference from the gap at rest is noisy. A gap is at Γ. It passes over one filled level for every 20 anions, and up to as many empty ones that are spread over fewer than ten atoms. The optical permittivity is from r²SCAN in VASP.", "check_against_measurements": {"summary": "Barriers for holes were compared with 18 photoemission values from three groups, mostly of simple oxides on GaN. A change of insulator within one group's values was 0.63 eV off, against 1.03 eV for predicting no change, but among the metal oxides alone it was hardly better than predicting no change. Barriers for electrons failed the same check (1.6 eV off, no better than no change), and oxynitrides, the interface's own dipole and the other properties are unchecked.", "properties": {"barrier for holes": {"bar": "missed, with an error in a change of 0.63 eV, where 0.5 was allowed and predicting no change gives 1.03", "least_change_taken_as_resolved": "0.65 eV"}}, "failed": {"barrier for electrons": "an error in a change of 1.63 eV, against a bar of 0.50 and 1.60 for predicting no change"}}, "known_limit": "Against 12 measured cases on GaN and SiC, ten of this method's conduction edges were within about 0.8 eV, as often high as low. MgO's was about 3 eV too low, and that of an oxide of Al and Ti 1.5 eV too high. So a change in the barrier for electrons between insulators was no better than predicting none. Where our DFT code holds a lanthanide's 4f shell in the core, it uses pslibrary's PAW files with an added f projector. That projector was set by agreement with VASP, so a repeat in VASP isn't wholly independent.", "caveats": ["The learned potential treated Tm as Lu. DFT has Tm with its 4f shell in the core, so the edges leave out any 4f levels.", "By our own rule, a cell is partly crystallised if its cations' strongest Bragg peak is over half a perfect crystal's. Glassy ones have 0.15 to 0.4 of it, and some lie between.", "The hybrid's gaps of these glasses can miss those of real films by about 2 eV either way. Silica's is 9.9 eV against a measured 8.9 (Afanas'ev and Stesmans, 2000), and MgO's barriers on GaN are 2.3 eV for holes and 0.1 for electrons, against a measured 1.2 and 2.8 (Supardan and colleagues, 2019)."], "quench_ps": 13.8, "partly_crystallised": false, "density_g_cm3": 4.114, "optical_permittivity_zz": 2.536, "gap_ev": {"r2scan": 5.171, "hse06": 6.282, "dielectric_dependent_pbe0": 8.49, "dielectric_dependent_pbe0_with_vibrations": 7.923}, "cations": {"Si": {"anions_around": 4.0, "median_bond_angstrom": 1.628}, "Tm": {"anions_around": 6.667, "median_bond_angstrom": 2.262}}, "largest_force_left_ev_angstrom": 0.044, "structure_from_learned_potential": {"lattice_angstrom": [[11.755, 0.0, 0.0], [0.0, 11.755, 0.0], [0.0, 0.0, 11.755]], "sites_fractional": [["O", 0.441, 0.5245, 0.7759], ["O", 0.8042, 0.0948, 0.683], ["O", 0.424, 0.0937, 0.7544], ["Si", 0.2397, 0.6939, 0.3641], ["Si", 0.126, 0.9846, 0.8203], ["O", 0.0137, 0.5656, 0.7355], ["O", 0.7396, 0.4616, 0.105], ["Si", 0.8374, 0.2357, 0.0878], ["Si", 0.3156, 0.5731, 0.7979], ["O", 0.3236, 0.2496, 0.3167], ["Si", 0.3169, 0.0601, 0.6722], ["O", 0.8687, 0.0995, 0.0714], ["O", 0.5503, 0.4087, 0.9854], ["Si", 0.2326, 0.4489, 0.023], ["Si", 0.4687, 0.4023, 0.0965], ["Si", 0.7652, 0.4302, 0.5314], ["Tm", 0.49, 0.6582, 0.2624], ["O", 0.8455, 0.8041, 0.6618], ["Si", 0.0661, 0.8391, 0.4474], ["O", 0.6483, 0.3797, 0.5857], ["O", 0.9823, 0.8107, 0.3404], ["O", 0.3158, 0.7021, 0.2527], ["Tm", 0.1949, 0.7253, 0.0722], ["Si", 0.7434, 0.8589, 0.5874], ["O", 0.1127, 0.8815, 0.1512], ["O", 0.9981, 0.3531, 0.795], ["O", 0.5454, 0.2711, 0.7577], ["Si", 0.3305, 0.8436, 0.7785], ["O", 0.6355, 0.0787, 0.8414], ["Tm", 0.1297, 0.5995, 0.5768], ["O", 0.6004, 0.7805, 0.2119], ["O", 0.5313, 0.6158, 0.4345], ["O", 0.7507, 0.5615, 0.4902], ["O", 0.4488, 0.8541, 0.8455], ["O", 0.585, 0.7571, 0.9894], ["Tm", 0.9747, 0.2961, 0.3553], ["Si", 0.7265, 0.0114, 0.7653], ["O", 0.9616, 0.5187, 0.9461], ["O", 0.0666, 0.4224, 0.576], ["O", 0.3597, 0.7357, 0.0171], ["O", 0.4808, 0.1714, 0.9617], ["O", 0.4784, 0.5094, 0.1761], ["O", 0.8143, 0.9352, 0.841], ["Si", 0.7948, 0.0023, 0.1436], ["O", 0.2304, 0.1232, 0.1362], ["O", 0.3345, 0.1496, 0.5672], ["O", 0.0559, 0.9746, 0.4708], ["O", 0.4346, 0.1003, 0.2435], ["O", 0.8486, 0.2646, 0.2202], ["O", 0.2266, 0.8935, 0.8562], ["Tm", 0.6045, 0.4468, 0.761], ["Si", 0.9021, 0.8454, 0.7809], ["O", 0.9811, 0.4678, 0.232], ["O", 0.3083, 0.7082, 0.7573], ["Tm", 0.517, 0.2406, 0.5736], ["O", 0.2877, 0.6313, 0.4789], ["O", 0.3382, 0.3737, 0.0617], ["O", 0.183, 0.5227, 0.1346], ["O", 0.4581, 0.9323, 0.0564], ["Si", 0.7885, 0.0877, 0.5442], ["Si", 0.9964, 0.8221, 0.2045], ["O", 0.0795, 0.0487, 0.929], ["Si", 0.6395, 0.6369, 0.5195], ["O", 0.8667, 0.157, 0.4558], ["O", 0.7968, 0.9546, 0.5047], ["O", 0.7089, 0.0747, 0.2241], ["O", 0.1946, 0.8181, 0.397], ["O", 0.0502, 0.7539, 0.5509], ["O", 0.2284, 0.0512, 0.3531], ["O", 0.9305, 0.3027, 0.011], ["O", 0.2723, 0.5345, 0.9234], ["O", 0.8528, 0.4299, 0.6406], ["Si", 0.1117, 0.4956, 0.2597], ["Si", 0.0969, 0.0811, 0.3947], ["Si", 0.2917, 0.1194, 0.2536], ["Tm", 0.07, 0.0528, 0.1033], ["O", 0.1316, 0.3702, 0.9751], ["O", 0.1131, 0.6822, 0.9176], ["Si", 0.0034, 0.6298, 0.8627], ["Tm", 0.4173, 0.548, 0.5801], ["O", 0.6751, 0.7688, 0.513], ["Si", 0.6694, 0.7892, 0.0944], ["O", 0.7818, 0.7156, 0.0972], ["Si", 0.459, 0.2363, 0.2849], ["O", 0.0284, 0.1192, 0.2802], ["O", 0.8124, 0.3645, 0.4218], ["O", 0.1894, 0.0709, 0.7284], ["Si", 0.4604, 0.8197, 0.9801], ["Tm", 0.5487, 0.0712, 0.0884], ["O", 0.5901, 0.5972, 0.6413], ["Si", 0.003, 0.3823, 0.9287], ["O", 0.7017, 0.9297, 0.0709], ["O", 0.1297, 0.6096, 0.338], ["O", 0.0077, 0.6999, 0.1455], ["O", 0.0968, 0.1973, 0.4683], ["O", 0.661, 0.1351, 0.5159], ["O", 0.6607, 0.9251, 0.678], ["O", 0.7364, 0.4296, 0.877], ["Tm", 0.2401, 0.303, 0.4873], ["O", 0.3974, 0.3787, 0.538], ["O", 0.024, 0.9068, 0.763], ["O", 0.9077, 0.7275, 0.8545], ["Si", 0.6893, 0.3946, 0.9995], ["Si", 0.9817, 0.4338, 0.6841], ["Si", 0.5177, 0.1577, 0.8337], ["O", 0.7131, 0.2566, 0.0312], ["O", 0.1485, 0.39, 0.341], ["O", 0.3327, 0.9194, 0.6608], ["Tm", 0.7227, 0.2118, 0.3517], ["O", 0.9005, 0.9199, 0.1738], ["O", 0.5452, 0.2593, 0.3837], ["O", 0.5096, 0.2884, 0.169], ["O", 0.2484, 0.5216, 0.6885], ["Tm", 0.8766, 0.5709, 0.1149]]}, "structure_after_r2scan": {"lattice_angstrom": [[11.965, 0.029, 0.046], [0.029, 11.859, 0.171], [0.046, 0.171, 11.374]], "sites_fractional": [["O", 0.43, 0.5033, 0.7648], ["O", 0.8038, 0.0985, 0.6925], ["O", 0.443, 0.0952, 0.7441], ["Si", 0.2316, 0.6885, 0.3648], ["Si", 0.1379, 0.9711, 0.818], ["O", 0.9886, 0.5709, 0.7312], ["O", 0.7355, 0.474, 0.1122], ["Si", 0.8457, 0.2423, 0.093], ["Si", 0.3124, 0.564, 0.7947], ["O", 0.3248, 0.2492, 0.2935], ["Si", 0.3346, 0.0495, 0.6694], ["O", 0.8723, 0.1071, 0.0712], ["O", 0.5553, 0.4127, 0.9808], ["Si", 0.2346, 0.4471, 0.0215], ["Si", 0.4663, 0.3956, 0.089], ["Si", 0.738, 0.4453, 0.5219], ["Tm", 0.4733, 0.6618, 0.2312], ["O", 0.8484, 0.8119, 0.6635], ["Si", 0.0672, 0.8345, 0.4474], ["O", 0.6181, 0.396, 0.5686], ["O", 0.9849, 0.8057, 0.3381], ["O", 0.297, 0.6912, 0.2432], ["Tm", 0.2043, 0.7287, 0.0576], ["Si", 0.7417, 0.8645, 0.5931], ["O", 0.1176, 0.8786, 0.1447], ["O", 0.9706, 0.3626, 0.7938], ["O", 0.5626, 0.2698, 0.7595], ["Si", 0.3406, 0.8293, 0.7754], ["O", 0.6415, 0.075, 0.8606], ["Tm", 0.1164, 0.5832, 0.5708], ["O", 0.5989, 0.7822, 0.2168], ["O", 0.5168, 0.6346, 0.4232], ["O", 0.7281, 0.5734, 0.4679], ["O", 0.4553, 0.8386, 0.8451], ["O", 0.6055, 0.7619, 0.9905], ["Tm", 0.9687, 0.3044, 0.3801], ["Si", 0.7329, 0.0113, 0.7792], ["O", 0.9603, 0.5231, 0.954], ["O", 0.0105, 0.431, 0.5629], ["O", 0.3885, 0.7316, 0.0449], ["O", 0.4798, 0.1715, 0.9624], ["O", 0.467, 0.496, 0.177], ["O", 0.8273, 0.9385, 0.8506], ["Si", 0.8041, 0.0062, 0.147], ["O", 0.2323, 0.1089, 0.1278], ["O", 0.3477, 0.1348, 0.5564], ["O", 0.056, 0.9687, 0.4708], ["O", 0.434, 0.0925, 0.2419], ["O", 0.853, 0.2692, 0.2288], ["O", 0.2344, 0.8735, 0.8571], ["Tm", 0.6051, 0.4527, 0.7595], ["Si", 0.9097, 0.8494, 0.7836], ["O", 0.9812, 0.4668, 0.2468], ["O", 0.3223, 0.6974, 0.7501], ["Tm", 0.5119, 0.2387, 0.577], ["O", 0.2816, 0.6263, 0.4817], ["O", 0.3388, 0.3652, 0.0507], ["O", 0.182, 0.5075, 0.1397], ["O", 0.4733, 0.9344, 0.048], ["Si", 0.7852, 0.0941, 0.5505], ["Si", 0.0024, 0.8188, 0.1974], ["O", 0.0901, 0.0367, 0.9258], ["Si", 0.6238, 0.653, 0.5094], ["O", 0.863, 0.1656, 0.4606], ["O", 0.7896, 0.9643, 0.5072], ["O", 0.7185, 0.0775, 0.2287], ["O", 0.193, 0.815, 0.3923], ["O", 0.054, 0.7465, 0.5542], ["O", 0.2286, 0.0662, 0.3628], ["O", 0.9457, 0.3066, 0.0215], ["O", 0.2853, 0.5473, 0.9362], ["O", 0.8081, 0.4499, 0.6483], ["Si", 0.1116, 0.4894, 0.2677], ["Si", 0.0934, 0.0832, 0.4014], ["Si", 0.2932, 0.1142, 0.2472], ["Tm", 0.068, 0.0516, 0.1037], ["O", 0.1356, 0.3842, 0.9532], ["O", 0.1177, 0.6723, 0.9034], ["Si", 0.0003, 0.6313, 0.862], ["Tm", 0.4166, 0.5374, 0.5667], ["O", 0.6704, 0.78, 0.5174], ["Si", 0.6799, 0.794, 0.1052], ["O", 0.7931, 0.7257, 0.1209], ["Si", 0.459, 0.2273, 0.276], ["O", 0.0311, 0.1245, 0.2824], ["O", 0.7971, 0.3712, 0.4246], ["O", 0.2096, 0.0569, 0.7284], ["Si", 0.4788, 0.8166, 0.9841], ["Tm", 0.5619, 0.0694, 0.0854], ["O", 0.58, 0.605, 0.6363], ["Si", 0.0026, 0.3909, 0.9273], ["O", 0.7121, 0.9327, 0.0773], ["O", 0.1233, 0.6023, 0.3477], ["O", 0.0175, 0.6984, 0.1367], ["O", 0.0912, 0.1921, 0.4846], ["O", 0.6614, 0.1452, 0.524], ["O", 0.666, 0.9266, 0.6937], ["O", 0.739, 0.447, 0.8777], ["Tm", 0.2504, 0.2743, 0.4702], ["O", 0.3829, 0.3679, 0.5357], ["O", 0.0332, 0.9024, 0.7597], ["O", 0.9122, 0.734, 0.8655], ["Si", 0.6931, 0.4063, 0.0032], ["Si", 0.9398, 0.4471, 0.6828], ["Si", 0.5279, 0.1571, 0.8353], ["O", 0.7251, 0.2703, 0.0336], ["O", 0.149, 0.384, 0.3519], ["O", 0.3506, 0.9122, 0.6584], ["Tm", 0.7183, 0.2205, 0.3513], ["O", 0.9132, 0.9255, 0.1687], ["O", 0.5373, 0.2496, 0.3815], ["O", 0.5153, 0.2803, 0.1591], ["O", 0.228, 0.5164, 0.6987], ["Tm", 0.8776, 0.574, 0.1303]]}, "run_times": ["r²SCAN and HSE06 on the channel's crystal in our DFT code (4 atoms): 11 s on 16 vCPUs (Intel Xeon).", "melt, quench and vibrations of the glass with PET-MAD, 6 runs (114 atoms): 1,681 to 2,098 s each on 4 vCPUs (AMD EPYC, Intel Xeon).", "r²SCAN relaxation of the glass in our DFT code, 6 runs (114 atoms): 259 to 914 s each on 16 vCPUs (AMD EPYC, Intel Xeon).", "levels of the glass in our DFT code, once with HSE06 and twice with dielectric-dependent PBE0, 6 runs (114 atoms): 216 to 539 s each on 16 vCPUs (AMD EPYC, Intel Xeon).", "melt and quench of the insulator on the channel with PET-MAD, 10 runs (291 atoms): 1,097 to 1,828 s each on 16 vCPUs (AMD EPYC, Intel Xeon).", "r²SCAN relaxation of the stack in our DFT code, 10 runs (381 atoms): 463 to 1,417 s each on 16 vCPUs (AMD EPYC, Intel Xeon)."]}